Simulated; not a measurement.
{"formula": "Ag2Ga2SeS3", "space_group": "C2", "property": "lattice thermal conductivity", "of": {"temperature_K": 300}, "method": {"name": "the phonons' Boltzmann equation with three-phonon, four-phonon and isotope scattering, and wave-like tunnelling between branches, on forces from r²SCAN", "program": "The DFT code, phono3py 4.13 and FourPhonon 1.3, with our own scripts for the force constants", "known_error": "In our test of r²SCAN near 300 K on 7 crystals with such strongly damped phonons, it was typically a factor of 1.4 from the measured value, and mostly too low."}, "notes": ["Se and S are ordered here on sites with like surroundings, over which a real sample may mix them at random. The conductivity is the ordered model's. Scattering by disorder is left out, so the disordered alloy's may be several times lower, above all where it mixes unlike masses.", "The conductivity is a mean over directions, for the perfect lattice as it is at 0 K, whether or not that survives to this temperature.", "The force constants were fitted to the forces in 178 randomly displaced supercells, with Born charges found by perturbation theory with r²SCAN.", "The strongest bonds set the cubic forces' share, which says little of a loosely held atom.", "The carriers' medians are weighted by the heat that each mode carries, and that of the free path needn't be the product of the other two. These medians follow whichever modes still carry the heat, so more scattering can raise them.", "Branches are counted from the lowest at each wavevector.", "The phonons' mesh has 1,430 wavevectors, and a listed mode's share of the heat is that of all its equivalent wavevectors together. The modes nearest Γ also stand for the longer waves that the mesh misses, so their shares, and those of the lowest frequencies, depend on the mesh. The four-phonon rates are sampled at random, so the lifetime and share of a mode that is scattered mostly that way can be far off.", "Tunnelling between branches is in the conductivity, and is left out of the shares of the heat and of the medians.", "The grains' walls are taken to scatter every phonon. The values by axis within one grain have the bulk crystal's tunnelling.", "Wavevectors q are in the reciprocal axes of the conventional cell.", "The remaining notes are on the crystal's structure and ground state.", "r²SCAN puts Cu's and Ag's filled d levels too high, so such a compound's gap is typically 0.6 to 1.1 eV too narrow, and can close."], "caution": "Some of these results are doubtful; see the notes after them.", "values": {"conductivity_W_per_m_K": 0.79, "conductivity_by_axis_W_per_m_K": {"a": 0.78, "b": 0.79, "c": 0.85}, "principal_conductivities_W_per_m_K": [0.71, 0.79, 0.86], "isotopically_pure_conductivity_W_per_m_K": 0.79, "conductivity_in_100_nm_grains_W_per_m_K": 0.65, "conductivity_by_axis_within_one_100_nm_grain_W_per_m_K": {"a": 0.65, "b": 0.64, "c": 0.67}, "frequency_below_which_heat_is_carried_in_100_nm_grains_cm-1": {"50%": 39, "90%": 129}, "percent_of_heat_by_the_lowest_three_branches_in_100_nm_grains": 53, "lattice_thermal_diffusivity_mm2_per_s": 0.46, "isochoric_heat_capacity_MJ_per_m3_K": 1.71, "heat_carriers": {"median_free_path_nm": 7.8, "median_speed_km_per_s": 1.6, "median_lifetime_ps": 5.5, "percent_of_heat_capacity_that_carries_half_the_heat": 1.1}, "frequency_below_which_heat_is_carried_cm-1": {"50%": 34, "90%": 112}, "percent_of_heat_by_frequency_cm-1": {"0 to 25": 39, "25 to 50": 33, "50 to 75": 10, "75 to 100": 4, "100 to 125": 6, "125 to 150": 2, "150 to 175": 1, "175 to 200": 0, "200 to 225": 1, "over 225": 4}, "percent_of_heat_by_branch": {"1": 23, "2": 27, "3": 12, "4": 7, "5": 8, "6": 4, "7 to 24": 19}, "modes_that_carry_the_most_heat": [{"branch": 1, "at": "q = (0, 0, 1/11)", "equivalent_wavevectors": 2, "frequency_cm-1": 10, "speed_km_per_s": 2.2, "lifetime_ps": 99, "percent_of_heat": 4.4}, {"branch": 2, "at": "q = (0, 1/13, 0)", "equivalent_wavevectors": 2, "frequency_cm-1": 11, "speed_km_per_s": 2.3, "lifetime_ps": 100, "percent_of_heat": 4.0}, {"branch": 3, "at": "q = (0, 1/13, 0)", "equivalent_wavevectors": 2, "frequency_cm-1": 18, "speed_km_per_s": 4.0, "lifetime_ps": 22, "percent_of_heat": 2.5}, {"branch": 2, "at": "q = (1/5, 0, −1/11)", "equivalent_wavevectors": 2, "frequency_cm-1": 16, "speed_km_per_s": 2.4, "lifetime_ps": 41, "percent_of_heat": 2.3}, {"branch": 1, "at": "q = (1/5, 0, −1/11)", "equivalent_wavevectors": 2, "frequency_cm-1": 10, "speed_km_per_s": 1.8, "lifetime_ps": 71, "percent_of_heat": 2.3}, {"branch": 1, "at": "q = (1/5, 1/13, 0)", "equivalent_wavevectors": 4, "frequency_cm-1": 12, "speed_km_per_s": 1.6, "lifetime_ps": 44, "percent_of_heat": 1.8}, {"branch": 3, "at": "q = (1/5, 0, 0)", "equivalent_wavevectors": 2, "frequency_cm-1": 24, "speed_km_per_s": 3.4, "lifetime_ps": 15, "percent_of_heat": 1.8}, {"branch": 2, "at": "q = (0, 2/13, 0)", "equivalent_wavevectors": 2, "frequency_cm-1": 21, "speed_km_per_s": 2.0, "lifetime_ps": 58, "percent_of_heat": 1.4}], "heat_capacity_weighted_anharmonic_linewidth_percent_of_frequency": 4.0, "cubic_forces_at_classical_thermal_displacements_percent_of_harmonic": 22, "four_phonon_percent_of_heat_carrying_phonons_scattering": 27, "tunnelling_percent_of_conductivity": 15}, "structure": {"cell": {"a": 11.988, "b": 5.763, "c": 5.877, "beta": 118.54}, "sites": [["Ag", "4c", 0.135, 0, 0.871], ["Ga", "4c", 0.126, 0.4825, 0.3803], ["Se", "2a", 0, 0.7101, 0], ["S", "2b", 0, 0.2732, 0.5], ["S", "4c", 0.249, 0.2322, 0.2919]], "relaxed_in": "r²SCAN", "starting_structure": "a calculated one from the Materials Project"}, "ground_state": {"method": "r²SCAN", "program": "dft", "energy_above_hull_meV_per_atom": 3, "magnetic_order": "none"}, "notes_on_the_results": {"notes": ["The direction of the lowest principal value lies 14° from the normal to b and c.", "The conductivity would be 39% higher without four-phonon scattering, and 1% lower in the relaxation-time approximation.", "Our own correction for the longest sound waves, which phono3py's mesh samples poorly, gives 10% of the conductivity.", "Tunnelling isn't calculated again for the mean values without four-phonon scattering, with one isotope of each element and in grains, but is held at 0.12 W/(m K).", "By the fitted force constants, the lowest optical mode at Γ is 27 cm⁻¹, with 77% of its kinetic energy on Ag; and the lowest mode of the waves that double the cell, at the zone-boundary point q = (1, 0, 0), is 28 cm⁻¹, with 78% of its kinetic energy on Ag and 15% on Se. Under 40 cm⁻¹ the fit can be off by tens of cm⁻¹, and can hide a weak instability.", "At 300 K its phonons are strongly damped. Heat then also shifts their frequencies, which is left out, and can change the value by a third or more.", "A separate calculation of its harmonic spectrum, by frozen waves, found no imaginary mode at its own wavevectors."]}, "run_times": {"this_property": ["Drawing of randomly displaced supercells: 1 s on 4 vCPUs (AMD EPYC).", "r²SCAN single point, 64 runs: from 7 s (40 atoms, 2×2×2 k-mesh) to 17 s (40 atoms, 12 k-points) on 16 vCPUs (AMD EPYC), summing to 12 min.", "r²SCAN single point, 118 runs: from 13 s (24 atoms, 9 k-points) to 36 s (32 atoms, 12 k-points) on 4 vCPUs (AMD EPYC), summing to 46 min.", "r²SCAN DFPT permittivity and Born charges with their ground state (8 atoms, 128 k-points, 726-point k-mesh for the density and further k-points of its own for the field's response): 1.9 min on 16 vCPUs (AMD EPYC).", "phono3py and FourPhonon, phonon Boltzmann transport with three-phonon scattering and randomly sampled four-phonon processes, after a fit of force constants to given forces (8 atoms, 1,430 three-phonon q-points): 3.9 min on 16 vCPUs (AMD EPYC).", "Together these used 7.7 vCPU-hours."]}}